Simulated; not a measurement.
{"formula": "BaLu2O4", "space_group": "Pnma", "property": "point defect", "of": {"defect": "Lu on Ba's site"}, "method": {"name": "DD-RSH-CAM supercell at one k-point, with the atoms relaxed from where r²SCAN left them after a search in PBEsol, and corrected for its size, with r²SCAN's changes of energy in a larger supercell of 168 atoms", "program": "VASP 6.6.1, with our DFT code for the band gap and the permittivities, and pydefect 0.10.1 for the correction", "known_error": "This sort of defect wasn't checked systematically, but donors' levels deeper than 0.1 eV were 0.4 eV from measured ones on average, and anion vacancies' 0.2 eV; those tests had no larger supercell and no relaxation in the hybrid."}, "notes": ["Charges from +1 to −1 were calculated, in a supercell of 84 atoms whose images lie 10.1 Å apart. There, at one mean-value k-point, away from Γ, VASP relaxed 20 defect structures with PBEsol, and then, with r²SCAN, the best at each charge that the defect held. A relaxation stops, often at its first step in the second functional, once it is predicted to gain under 4 meV more in the first or 8 meV in the second, and that gain is counted. One that runs out of steps may have up to 50 meV left. The size correction (after Kumagai and Oba) uses a static permittivity of 16.3 to 18.8 by axis.", "Only the nearest neighbours are listed, so longer bonds may be left out.", "In our tests on nine oxides of Zn, Cd or main-group metals, DD-RSH-CAM's gap was always wider than the measured one, by 0.7 eV on average. So this gap may be too wide, and levels may lie nearer one edge or both than is given.", "The remaining notes are on the crystal's structure and ground state.", "The gap in r²SCAN is typically 20 to 30% too narrow, by our tests."], "caution": "Some of these results are doubtful; see the notes after them.", "values": {"host_band_gap_eV": 6.05, "stable_charges": [1, 0], "further_charges_may_be_stable": true, "transition_levels": [{"charges": "+1/0", "above_valence_band_eV": 5.51, "below_conduction_band_eV": 0.55}], "capture_of_a_carrier": {"charge_before": 0, "captures": "hole", "zero_phonon_line_eV": 5.51, "relaxation_energy_eV": 1.21, "mean_phonon_energy_meV": 43, "huang_rhys_factor": 28.0, "classical_barrier_to_nonradiative_capture_eV": 3.81, "emission_peak_if_radiative_eV": 4.3, "emission_width_at_300_K_eV": 0.65}}, "structure": {"cell": {"a": 10.299, "b": 3.379, "c": 11.93}, "sites": [["Ba", "4c", 0.2463, 0.25, 0.1499], ["Lu", "4c", 0.0724, 0.25, 0.3897], ["Lu", "4c", 0.0782, 0.25, 0.8921], ["O", "4c", 0.07, 0.25, 0.5738], ["O", "4c", 0.2908, 0.25, 0.8461], ["O", "4c", 0.3866, 0.25, 0.5179], ["O", "4c", 0.4804, 0.25, 0.2825]], "relaxed_in": "r²SCAN", "starting_structure": "a calculated one from the Materials Project"}, "ground_state": {"method": "r²SCAN", "program": "our DFT code", "energy_above_hull_meV_per_atom": 0, "magnetic_order": "none"}, "notes_on_the_results": {"notes": ["VASP then relaxed the perfect cell and two of the defect's structures in DD-RSH-CAM, on the same lattice. The perfect cell's atoms moved by up to 0.03 Å, which gained 0.05 eV, and the defect's structures were given the same moves beforehand. The valence-band top is the perfect cell's highest level, moved by r²SCAN's step from its k-point to the true top. The gap of 6.05 eV is DD-RSH-CAM's by our DFT code on r²SCAN's structure, plus the 0.03 eV by which relaxing widened it at the cell's k-point. DD-RSH-CAM's share of exact exchange falls from 100% at short range to 24% at long range, which is the inverse of the crystal's electronic permittivity, and is half way between at 0.3 Å.", "With r²SCAN, VASP also relaxed the states that are stable or nearly so in a larger supercell, of 168 atoms whose images lie 14.5 Å apart, and corrected them likewise. That changed their energies by −0.01 eV at +1 and −0.04 eV at 0. DD-RSH-CAM wasn't run in that cell, and its energies at those charges are given the same changes.", "As the Fermi level rises through the gap, the defect's charge goes from +1 to 0. (+1/0) lies 5.51 eV above the valence-band top and 0.55 eV below the conduction-band bottom. No negative state was found to be stable in the gap (but no starting structure put a second electron into the first one's distortion).", "Counting from the valence-band top, the study from r²SCAN's energies, in HSE06's gap of 4.7 eV, has (+1/0) at 4.40 eV. That puts (+1/0) 0.29 eV below HSE06's conduction-band bottom. That study's energy at a charge of 0 isn't plain r²SCAN's, whose self-interaction tends to spread a carrier. The trapped electron's energy is taken from its orbital, as calculated in the same structure without that carrier. Not all of that study's levels are settled.", "At a charge of +1, it has 5 O at 2.22 to 2.26 Å, where Ba had 8 O at 2.67 to 2.91 Å (of which 4 O are now 3.41 to 3.79 Å away), and lies 1.0 Å off the site. At a charge of 0, with one unpaired electron and 45% of the atoms' spin on one Lu, it has 5 O at 2.23 to 2.56 Å, where Ba had 8 O at 2.67 to 2.91 Å (of which 4 O are now 3.46 to 4.02 Å away), and lies 0.9 Å off the site.", "The defect's own relaxation in DD-RSH-CAM gained 0.02 eV at +1 and 0.08 eV at 0.", "At a charge of 0 the defect can capture a hole from the valence-band top, which frees 5.51 eV. The atoms then move, by 3.4 amu^½ Å in mass-weighted distance, and give 1.21 eV to phonons, so the emission peaks at 4.30 eV. Of that relaxation, 0.36 eV is the correction for the cell's size, mostly for the ions' polarisation beyond it. The motion and its forces are only those within the cell. By the forces that set off that motion, the phonons' mean energy is 43 meV, and so the Huang–Rhys factor is 28. That makes the band 0.54 eV wide at half its height in the cold, and 0.65 eV at 300 K. The two states' parabolas cross 3.8 eV up, which is the classical barrier to capture without light. Any error in DD-RSH-CAM's gap passes into these energies. Stiff modes rule the phonons' mean energy, so the Huang–Rhys factor is a lower bound. This hybrid's light wasn't checked against measurement.", "At a charge of −1 the extra electrons spread widely from each of the search's usual starting structures that settled in PBEsol, whose conduction band lies too low. So four distorted starting structures were relaxed again at a k-point where that band lies 1.00 eV higher. None gave a settled structure with those electrons localised in the gap. A DX centre isn't ruled out.", "The remaining notes are on the crystal's structure and ground state.", "Learned potentials relaxed some other structures of this formula and put them higher, and DFT didn't calculate them, so one may still be lower."]}, "run_times": {"this_property": ["Our DFT code, r²SCAN DFPT permittivity and Born charges with their ground state (28 atoms, 24 k-points, further k-points of its own for the field's response): 2.8 min on 4 vCPUs (Intel Xeon 6975P-C).", "Our DFT code, RPA@r²SCAN dielectric matrix at one q-point with its ground state (28 atoms, 3 k-points, 1,732 empty bands, 150 eV screening cutoff): 54 s on 16 vCPUs (AMD EPYC).", "Our DFT code, DD-RSH-CAM single point (28 atoms, 12 k-points): 2.3 min on 16 vCPUs (AMD EPYC).", "Our DFT code, DD-RSH-CAM's screened stand-in single point with band energies (28 atoms, 12 k-points, bands at 3 k-points): 4.2 min on 16 vCPUs (AMD EPYC).", "Our DFT code, r²SCAN single point (28 atoms, 24 k-points): 40 s on 4 vCPUs (Intel Xeon Platinum 8259CL).", "Our DFT code, HSE06 single point with band energies (28 atoms, 12 k-points, bands at 3 k-points): 2.3 min on 16 vCPUs (AMD EPYC).", "Our DFT code, r²SCAN single point with band energies (28 atoms, 48 k-points, bands at 4 k-points): 24 s on 4 vCPUs (AMD EPYC 9R45).", "Our DFT code, r²SCAN DFPT Γ-point phonons, permittivity and Born charges with their ground state (28 atoms, 24 k-points, further k-points of its own for the field's response): 7 s on one H100 GPU.", "pydefect, finite-size charge corrections, 28 runs: 2 to 6 s each on 4 vCPUs, summing to 65 s.", "Its runs, timed or not, include those on the perfect crystal, and the semilocal search for the defect's structures."]}}